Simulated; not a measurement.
{"material": "amorphous W₆₈Y₂₀Al₁₂", "nominal_atomic_percent": {"Al": 12.0, "W": 68.0, "Y": 20.0}, "how_its_cells_were_made": "The learned potential PET-MAD-S 1.6 cooled 6 melts of about 100 atoms (starting temperature 3000 to 3600 K) at 33 to 39 K/ps, with its pressure corrected to DFT's, to 45% of their starting temperature, and then to 300 K in a few ps. VASP, in r²SCAN at one k-point, without spin, then relaxed each glass's atoms and volume at 0 K. So fast a quench leaves more disorder than a real glass has, and the composition may really crystallise or unmix.", "caution": "Some of these results are doubtful; see the notes after them.", "cell": "Number 1 of 6. One cell's values scatter about the glass's.", "atoms_in_the_cell": {"Al": 12, "W": 68, "Y": 20}, "structure": {"method": "A learned potential's quench, relaxed in r²SCAN by VASP.", "cubic_cell_side_angstrom": 12.381, "positions_angstrom": {"Al": [[9.39, 3.01, 7.5], [11.83, 7.79, 5.37], [11.16, 0.96, 6.83], [10.84, 7.25, 7.82], [4.33, 7.11, 1.44], [11.07, 0.04, 4.04], [0.69, 11.67, 0.21], [9.43, 0.4, 8.74], [3.51, 2.79, 4.02], [2.97, 6.35, 6.43], [3.77, 4.55, 1.34], [11.3, 9.31, 9.11]], "W": [[6.23, 10.02, 10.13], [12.0, 3.53, 7.0], [12.17, 11.75, 8.88], [1.75, 6.47, 1.88], [0.15, 7.4, 0.08], [6.26, 3.06, 11.03], [7.49, 7.71, 10.96], [5.27, 7.33, 9.57], [1.01, 9.87, 10.64], [7.46, 1.37, 0.39], [2.76, 7.81, 11.36], [3.3, 11.06, 11.33], [0.27, 6.88, 9.89], [11.45, 2.29, 9.68], [3.72, 1.13, 6.39], [7.36, 11.16, 7.84], [7.36, 5.48, 3.31], [8.39, 5.1, 11.67], [3.24, 11.13, 5.65], [5.14, 8.99, 12.23], [3.67, 9.5, 9.47], [6.4, 4.33, 1.01], [12.14, 4.51, 1.52], [11.73, 6.77, 2.71], [5.35, 5.94, 7.23], [6.73, 12.33, 2.93], [2.38, 3.81, 7.23], [11.26, 4.85, 11.49], [8.8, 10.91, 3.56], [3.94, 0.09, 3.43], [5.71, 11.81, 5.66], [9.36, 0.66, 2.2], [3.65, 1.98, 8.99], [0.56, 5.83, 7.36], [0.48, 2.54, 12.02], [8.84, 2.64, 10.43], [4.92, 11.8, 8.44], [2.34, 11.57, 8.38], [5.01, 2.09, 1.73], [10.04, 7.23, 10.43], [1.45, 12.03, 2.89], [1.84, 5.17, 11.89], [10.99, 9.4, 11.68], [7.37, 0.08, 10.48], [1.24, 3.94, 9.64], [3.36, 3.0, 11.58], [10.78, 4.8, 9.01], [7.06, 6.85, 5.49], [9.94, 2.78, 0.61], [2.78, 6.25, 9.2], [1.13, 1.47, 7.88], [7.12, 7.02, 1.03], [4.84, 0.84, 11.06], [4.5, 4.44, 9.36], [2.81, 0.71, 0.82], [5.87, 1.97, 4.56], [5.15, 5.82, 11.55], [4.79, 3.61, 6.41], [1.67, 0.81, 10.48], [12.06, 1.31, 1.86], [9.38, 5.1, 1.72], [9.86, 7.4, 0.66], [1.85, 2.92, 1.94], [5.3, 11.64, 0.77], [8.92, 10.24, 9.93], [7.21, 4.03, 5.57], [7.61, 2.78, 2.77], [7.39, 9.91, 5.44]], "Y": [[9.87, 5.52, 5.75], [4.6, 5.56, 4.02], [2.56, 9.68, 1.45], [9.08, 8.03, 3.62], [10.46, 3.13, 3.85], [5.68, 9.37, 3.08], [6.62, 1.88, 8.06], [7.98, 8.09, 7.98], [7.59, 5.09, 8.82], [1.05, 4.97, 4.48], [8.49, 0.83, 5.44], [0.46, 11.01, 5.77], [1.02, 1.71, 4.89], [1.41, 8.7, 7.63], [10.03, 10.31, 6.61], [8.07, 10.29, 0.61], [4.94, 8.91, 6.8], [2.12, 8.36, 4.29], [10.39, 0.1, 11.64], [11.51, 10.03, 2.29]]}}, "density": {"method": "The volume that VASP's r²SCAN gave after the learned potential's quench.", "known_error": "Against 31 measured amorphous metals it was 3% high on average, and its root-mean-square error in a change was 9%.", "g_per_cm3": 12.8}, "resistivity": {"method": "Calculated by the Kubo–Greenwood formula, in r²SCAN without spin, by our plane-wave PAW DFT code, at 500 eV on a shifted 3×3×3 mesh. The formula's delta function is broadened to a half-width of 0.1 eV at 1/e of its height. The conductivity is averaged over the axes. The structure is VASP's relaxed one, with no thermal motion, so the temperature enters only by the Fermi function. Spin–orbit coupling, localisation beyond the cell, and a real sample's impurities, voids and surfaces are left out.", "known_error": "It narrowly missed our bar on 93 measured amorphous metals with under 40% of Mn, Fe and Co. It was about 10% low on average, and the root-mean-square error of the logarithm was 26% (32% among films), against 53% for one constant. By a split made afterwards, the 71 that are based on transition metals give 21% against 28%, with 83% of clearly different pairs in the right order, where our bar is 85%. All ten that measure over 300 µΩ cm came out at 0.4 to 0.7 of that. Only one of the 93 held nitrogen, and none was a boride or phosphide of an early transition metal.", "cautions": ["Some of these results are doubtful; see the notes after them."], "at_300_k_microohm_cm": 167.0, "at_other_broadenings_microohm_cm": {"0.05 eV": 152.0, "0.2 eV": 173.0, "0.4 eV": 164.0}, "notes_on_the_results": {"cautions": ["In this cell, the program found no broadening at which the conductivity is level at 300 K.", "Among the checked alloys that were calculated at 100 to 200 µΩ cm, one constant did as well as this method (22%), so a small difference from another such alloy may not be real."]}}, "density_of_states": {"method": "Our sums over the same levels, in r²SCAN without spin, by our plane-wave PAW DFT code, each broadened by exp(−x²/s²) with s = 0.15 eV, and counting both spins.", "known_error": "It wasn't checked against measurements. A measured Sommerfeld coefficient is larger than the bare one, by the electrons' coupling to vibrations and spins.", "at_the_fermi_level_per_ev_and_atom": 0.73}, "notes_on_the_results": {"caution": ["Some or all of this alloy's cells have partly unmixed, into domains about as wide as a cell. So the values can depend on the cell's size, and needn't be a uniform glass's."]}, "run_times": ["r²SCAN ground state and Kubo–Greenwood sums in our DFT code (100 atoms): 297 s on 16 vCPUs (AMD EPYC)."]}